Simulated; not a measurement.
{"material": "amorphous Ba₂La₂O₅ on 4H-SiC", "family": "amorphous insulators on GaN and silicon carbide", "design": {"channel": "4H-SiC", "host": "Ba", "guest": "La", "share": 0.5, "nitrogen": 0}, "what": "one cell of amorphous Ba₂La₂O₅", "formula": "Ba20La20O50", "method": "Quenched from the melt with the learned potential PET-MAD, which also gave the vibrations, and relaxed with its cell in r²SCAN (our DFT code). The gap with vibrations is from one snapshot, so its difference from the gap at rest is noisy. A gap is at Γ. It passes over one filled level for every 20 anions, and up to as many empty ones that are spread over fewer than ten atoms. The optical permittivity is from r²SCAN in VASP.", "check_against_measurements": {"summary": "Barriers for holes were compared with 18 photoemission values from three groups, mostly of simple oxides on GaN. A change of insulator within one group's values was 0.63 eV off, against 1.03 eV for predicting no change, but among the metal oxides alone it was hardly better than predicting no change. Barriers for electrons failed the same check (1.6 eV off, no better than no change), and oxynitrides, the interface's own dipole and the other properties are unchecked.", "properties": {"barrier for holes": {"bar": "missed, with an error in a change of 0.63 eV, where 0.5 was allowed and predicting no change gives 1.03", "least_change_taken_as_resolved": "0.65 eV"}}, "failed": {"barrier for electrons": "an error in a change of 1.63 eV, against a bar of 0.50 and 1.60 for predicting no change"}}, "known_limit": "Against 12 measured cases on GaN and SiC, ten of this method's conduction edges were within about 0.8 eV, as often high as low. MgO's was about 3 eV too low, and that of an oxide of Al and Ti 1.5 eV too high. So a change in the barrier for electrons between insulators was no better than predicting none.", "caveats": ["By our own rule, a cell is partly crystallised if its cations' strongest Bragg peak is over half a perfect crystal's. Glassy ones have 0.15 to 0.4 of it, and some lie between.", "The hybrid's gaps of these glasses can miss those of real films by about 2 eV either way. Silica's is 9.9 eV against a measured 8.9 (Afanas'ev and Stesmans, 2000), and MgO's barriers on GaN are 2.3 eV for holes and 0.1 for electrons, against a measured 1.2 and 2.8 (Supardan and colleagues, 2019)."], "quench_ps": 13.8, "partly_crystallised": false, "density_g_cm3": 5.324, "optical_permittivity_zz": 3.719, "gap_ev": {"r2scan": 2.427, "hse06": 3.264, "dielectric_dependent_pbe0": 4.13, "dielectric_dependent_pbe0_with_vibrations": 3.893}, "cations": {"Ba": {"anions_around": 5.35, "median_bond_angstrom": 2.708}, "La": {"anions_around": 5.65, "median_bond_angstrom": 2.419}}, "largest_force_left_ev_angstrom": 0.046, "structure_from_learned_potential": {"lattice_angstrom": [[12.716, 0.0, 0.0], [0.0, 12.716, 0.0], [0.0, 0.0, 12.716]], "sites_fractional": [["Ba", 0.1061, 0.0362, 0.4832], ["O", 0.6401, 0.5838, 0.3333], ["O", 0.5545, 0.6795, 0.8199], ["Ba", 0.5252, 0.9684, 0.9069], ["La", 0.2778, 0.9081, 0.75], ["O", 0.4481, 0.982, 0.7005], ["Ba", 0.1846, 0.7219, 0.5139], ["O", 0.7337, 0.2355, 0.314], ["O", 0.1769, 0.5545, 0.3984], ["O", 0.9903, 0.0677, 0.2958], ["La", 0.0698, 0.4186, 0.0982], ["Ba", 0.5811, 0.0896, 0.3004], ["La", 0.0137, 0.4769, 0.3877], ["O", 0.2557, 0.4973, 0.7308], ["La", 0.0322, 0.8959, 0.2251], ["La", 0.6224, 0.3904, 0.3175], ["O", 0.6976, 0.7895, 0.5624], ["La", 0.1598, 0.1259, 0.9027], ["Ba", 0.3769, 0.1179, 0.1064], ["O", 0.2559, 0.9638, 0.5781], ["O", 0.1492, 0.0235, 0.1072], ["Ba", 0.3211, 0.9161, 0.3094], ["O", 0.9021, 0.4161, 0.039], ["O", 0.6879, 0.304, 0.8931], ["O", 0.3924, 0.9006, 0.1135], ["O", 0.197, 0.5409, 0.0497], ["O", 0.6802, 0.3989, 0.1483], ["Ba", 0.4858, 0.7149, 0.0225], ["La", 0.2429, 0.8825, 0.0282], ["La", 0.1117, 0.1761, 0.205], ["La", 0.7083, 0.6023, 0.5238], ["La", 0.5144, 0.3724, 0.5608], ["O", 0.3099, 0.7634, 0.9064], ["O", 0.3145, 0.743, 0.6728], ["Ba", 0.469, 0.8161, 0.5581], ["O", 0.3475, 0.7512, 0.4076], ["O", 0.6496, 0.835, 0.9844], ["Ba", 0.9122, 0.0243, 0.7272], ["Ba", 0.6499, 0.1754, 0.752], ["La", 0.1854, 0.3625, 0.6311], ["O", 0.2285, 0.3331, 0.1967], ["O", 0.4504, 0.4303, 0.39], ["O", 0.0687, 0.2376, 0.0273], ["Ba", 0.8442, 0.3791, 0.6194], ["O", 0.1069, 0.9868, 0.806], ["O", 0.9924, 0.3213, 0.2662], ["O", 0.7492, 0.0018, 0.3604], ["O", 0.5747, 0.0734, 0.0834], ["La", 0.2029, 0.6268, 0.2257], ["La", 0.4318, 0.6016, 0.7207], ["La", 0.4593, 0.611, 0.3639], ["O", 0.7152, 0.98, 0.7632], ["O", 0.513, 0.5987, 0.5531], ["O", 0.517, 0.4255, 0.7294], ["O", 0.7983, 0.1645, 0.0581], ["O", 0.7661, 0.5526, 0.6944], ["Ba", 0.6704, 0.9858, 0.5635], ["La", 0.6168, 0.2493, 0.0478], ["Ba", 0.8595, 0.831, 0.4266], ["Ba", 0.6659, 0.4961, 0.8515], ["La", 0.8587, 0.1294, 0.3978], ["O", 0.3138, 0.0278, 0.9176], ["O", 0.5527, 0.1904, 0.576], ["O", 0.4782, 0.2598, 0.2469], ["O", 0.4754, 0.9883, 0.4417], ["O", 0.0773, 0.8612, 0.396], ["O", 0.8735, 0.8151, 0.2152], ["O", 0.1885, 0.249, 0.7712], ["O", 0.3298, 0.2839, 0.5429], ["Ba", 0.3819, 0.4334, 0.0998], ["Ba", 0.3749, 0.3322, 0.8281], ["Ba", 0.8895, 0.2635, 0.9071], ["La", 0.2365, 0.6001, 0.8868], ["O", 0.3887, 0.609, 0.1944], ["O", 0.0275, 0.5555, 0.218], ["O", 0.8756, 0.5995, 0.42], ["O", 0.1762, 0.795, 0.1775], ["O", 0.8396, 0.2057, 0.7155], ["O", 0.2496, 0.1271, 0.336], ["Ba", 0.718, 0.7766, 0.7917], ["Ba", 0.8236, 0.6188, 0.2158], ["O", 0.6822, 0.4099, 0.4987], ["Ba", 0.7488, 0.9596, 0.1019], ["La", 0.3277, 0.2978, 0.3466], ["La", 0.3946, 0.0942, 0.5628], ["La", 0.8387, 0.2992, 0.1686], ["O", 0.8982, 0.0123, 0.5343], ["O", 0.4443, 0.2638, 0.9927], ["O", 0.03, 0.3752, 0.545], ["O", 0.3914, 0.5274, 0.9167]]}, "structure_after_r2scan": {"lattice_angstrom": [[12.866, 0.79, -0.9], [0.79, 11.961, 0.314], [-0.9, 0.314, 12.947]], "sites_fractional": [["Ba", 0.1031, 0.1172, 0.545], ["O", 0.6231, 0.5853, 0.3244], ["O", 0.6307, 0.6254, 0.8367], ["Ba", 0.4901, 0.9317, 0.9672], ["La", 0.2964, 0.935, 0.7524], ["O", 0.4452, 0.017, 0.7546], ["Ba", 0.2185, 0.7236, 0.5366], ["O", 0.6896, 0.2137, 0.2147], ["O", 0.1634, 0.4968, 0.4048], ["O", 0.0216, 0.067, 0.3585], ["La", 0.061, 0.4367, 0.0422], ["Ba", 0.5397, 0.0584, 0.2818], ["La", 0.9768, 0.466, 0.3687], ["O", 0.2405, 0.5383, 0.6896], ["La", 0.024, 0.9318, 0.2259], ["La", 0.6087, 0.3823, 0.2884], ["O", 0.6985, 0.7918, 0.5367], ["La", 0.2063, 0.1773, 0.8486], ["Ba", 0.3008, 0.1642, 0.1102], ["O", 0.2745, 0.9729, 0.5771], ["O", 0.1531, 0.0499, 0.177], ["Ba", 0.2865, 0.9677, 0.3618], ["O", 0.8968, 0.3786, 0.991], ["O", 0.7021, 0.2315, 0.9733], ["O", 0.3864, 0.94, 0.1929], ["O", 0.1673, 0.5448, 0.9626], ["O", 0.6252, 0.4358, 0.106], ["Ba", 0.5462, 0.6279, 0.0082], ["La", 0.2634, 0.8787, 0.0778], ["La", 0.0797, 0.204, 0.2563], ["La", 0.7136, 0.6094, 0.5009], ["La", 0.5684, 0.3627, 0.559], ["O", 0.3511, 0.7542, 0.9721], ["O", 0.349, 0.7471, 0.7176], ["Ba", 0.4927, 0.8348, 0.5747], ["O", 0.3563, 0.7676, 0.4368], ["O", 0.6722, 0.7926, 0.028], ["Ba", 0.926, 0.0007, 0.7285], ["Ba", 0.6503, 0.1197, 0.8046], ["La", 0.1969, 0.4012, 0.5755], ["O", 0.188, 0.3481, 0.1796], ["O", 0.4789, 0.4294, 0.3909], ["O", 0.1119, 0.2603, 0.9657], ["Ba", 0.8641, 0.2928, 0.6001], ["O", 0.1198, 0.0411, 0.7535], ["O", 0.9073, 0.3168, 0.2841], ["O", 0.7375, 0.9994, 0.3486], ["O", 0.5489, 0.0722, 0.0789], ["La", 0.134, 0.6451, 0.2522], ["La", 0.4947, 0.5927, 0.7222], ["La", 0.4498, 0.627, 0.3618], ["O", 0.7585, 0.939, 0.7837], ["O", 0.5308, 0.603, 0.5464], ["O", 0.5528, 0.4018, 0.7361], ["O", 0.9081, 0.1222, 0.1409], ["O", 0.7383, 0.4564, 0.6264], ["Ba", 0.6867, 0.0124, 0.5452], ["La", 0.546, 0.2586, 0.0506], ["Ba", 0.8827, 0.8316, 0.4203], ["Ba", 0.7413, 0.4078, 0.8274], ["La", 0.8311, 0.1501, 0.3626], ["O", 0.2854, 0.0168, 0.9443], ["O", 0.5675, 0.1763, 0.6179], ["O", 0.4483, 0.2902, 0.2081], ["O", 0.4727, 0.0165, 0.4617], ["O", 0.09, 0.7875, 0.3659], ["O", 0.8717, 0.8391, 0.2222], ["O", 0.2441, 0.2285, 0.6801], ["O", 0.3689, 0.3347, 0.5376], ["Ba", 0.3385, 0.466, 0.0783], ["Ba", 0.3871, 0.351, 0.7842], ["Ba", 0.9492, 0.1648, 0.9551], ["La", 0.2586, 0.6397, 0.8466], ["O", 0.3101, 0.5653, 0.2475], ["O", 0.9894, 0.5484, 0.1917], ["O", 0.8626, 0.617, 0.4045], ["O", 0.1269, 0.8028, 0.1391], ["O", 0.8387, 0.1906, 0.7725], ["O", 0.2293, 0.1988, 0.3891], ["Ba", 0.7645, 0.7585, 0.8752], ["Ba", 0.7895, 0.667, 0.196], ["O", 0.7056, 0.2851, 0.4419], ["Ba", 0.7474, 0.0039, 0.1245], ["La", 0.3123, 0.3656, 0.3417], ["La", 0.3927, 0.1353, 0.5795], ["La", 0.7986, 0.3147, 0.1164], ["O", 0.8844, 0.0705, 0.5435], ["O", 0.3691, 0.2673, 0.9574], ["O", 0.0295, 0.3499, 0.5223], ["O", 0.4105, 0.5289, 0.8859]]}, "run_times": ["r²SCAN and HSE06 on the channel's crystal in our DFT code (8 atoms): 8 s on 16 vCPUs (Intel Xeon).", "melt, quench and vibrations of the glass with PET-MAD, 6 runs (90 atoms): 2,168 to 2,321 s each on 4 vCPUs (AMD EPYC).", "r²SCAN relaxation of the glass in our DFT code, 6 runs (90 atoms): 273 to 904 s each on 16 vCPUs (AMD EPYC, Intel Xeon).", "levels of the glass in our DFT code, once with HSE06 and twice with dielectric-dependent PBE0, 6 runs (90 atoms): 292 to 607 s each on 16 vCPUs (AMD EPYC, Intel Xeon).", "melt and quench of the insulator on the channel with PET-MAD, 10 runs (261 atoms): 976 to 1,851 s each on 16 vCPUs (AMD EPYC).", "r²SCAN relaxation of the stack in our DFT code, 10 runs (357 atoms): 271 to 457 s each on 16 vCPUs (AMD EPYC, Intel Xeon)."]}